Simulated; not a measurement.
{"series": "Core levels after adsorption of ZrCl4 on the metals, nitrides and oxides that meet in selective deposition", "what_changes": "the surface", "about": "These values are gathered from the members' own records, and the series may have further members that aren't given here. A pair of members is compared in the methods that have both. The methods disagree on it if two put it in opposite orders, each by more than any stated margin, and it's otherwise too close to tell if one is within that margin. Signs are counted likewise. A percentage is null where the mean size is within the margin. Agreement between methods doesn't show that they're right.", "quantities": [{"quantity": "Zr 3d5/2 binding energy from the Fermi level, in eV", "methods_and_checks": ["Plane-wave PAW DFT in VASP 6.6.1, as the difference of total energies with and without a core hole, corrected on a surface for the hole's periodic images. Each functional takes the same structure, which r²SCAN+rVV10 in our DFT code relaxed, mostly from a learned potential's proposal. Each element's binding energies are tied to one measured line, so the functionals' agreement on their size shows little, and it's their changes between members that test them. The runs have a frozen core, and on our test molecules r²SCAN's 2p shifts of Al, Si, P and S were on average 6 to 7% larger than all-electron PySCF's, by up to 0.6 eV, and some metals' were off by as large a share or more. A small shift whose initial- and final-state parts nearly cancel can be off by a larger one. A member with unlike atoms of an element gives the sort that its note names. Unless the quantity names an element, that atom can be of another element from one member to the next, as the one that binds comes first. Outside metals each face has its own zero, its vacuum level, so a change of binding energy between faces includes that of their potentials, and spectra wouldn't show it as it stands. Members can differ in their site and coverage, and their own records have the known errors."], "members": [{"member": "bare Cu(111)", "note": "3d5/2 of Zr in ZrCl4, bonded to 4 Cl, and to 5 Cu of the surface; its sort is unchecked against measurements", "r²SCAN": 180.59, "RPBE": 180.43, "PBEsol": 180.39}, {"member": "bare Co(0001)", "note": "3d5/2 of Zr in ZrCl4, bonded to 4 Cl, and to 3 Co of the surface; its own record has a doubt; its sort is unchecked against measurements", "r²SCAN": 180.21, "RPBE": 180.11, "PBEsol": 180.07}, {"member": "bare Ru(0001)", "note": "3d5/2 of Zr in ZrCl4, bonded to 4 Cl, and to Ru of the surface; its sort is unchecked against measurements", "r²SCAN": 180.12, "RPBE": 180.0, "PBEsol": 179.94}, {"member": "Ru(0001), with a quarter layer of O in hcp hollows (2×2)", "note": "3d5/2 of Zr in ZrCl4, bonded to 4 Cl, and to O and Ru of the surface; its sort is unchecked against measurements", "r²SCAN": 180.94, "RPBE": 180.74, "PBEsol": 180.64}, {"member": "bare W(110)", "note": "3d5/2 of Zr in ZrCl4, bonded to 4 Cl, and to 4 W of the surface; its own record has a doubt; its sort is unchecked against measurements", "r²SCAN": 179.67, "RPBE": 179.6, "PBEsol": 179.58}, {"member": "bare TiN(100)", "note": "3d5/2 of Zr in ZrCl4, bonded to 4 Cl, and to N of the surface; its sort is unchecked against measurements", "r²SCAN": 180.47, "RPBE": 180.32, "PBEsol": 180.28}, {"member": "TiN(111), with a full layer of O in the places of the next N, and H on one O in three", "note": "3d5/2 of Zr in ZrCl4, bonded to 4 Cl, and to O of the surface; its sort is unchecked against measurements", "r²SCAN": 181.64, "RPBE": 181.39, "PBEsol": 181.3}], "agreement": {"margin": 0.1, "all methods": {"on_each_member's_sign": {"agree": 7, "disagree": 0}, "on_each_pair's_order": {"agree": 20, "disagree": 0, "too_close_to_tell": 1}}, "RPBE against r²SCAN": {"on_each_member's_sign": {"agree": 7, "disagree": 0}, "on_each_pair's_order": {"agree": 20, "disagree": 0, "too_close_to_tell": 1}, "mean_difference": -0.15, "mean_absolute_difference_as_percent_of_the_mean_size": 0.1, "mean_absolute_difference_in_changes_between_members_as_percent_of_their_mean_size": 9.8}, "PBEsol against r²SCAN": {"on_each_member's_sign": {"agree": 7, "disagree": 0}, "on_each_pair's_order": {"agree": 20, "disagree": 0, "too_close_to_tell": 1}, "mean_difference": -0.206, "mean_absolute_difference_as_percent_of_the_mean_size": 0.1, "mean_absolute_difference_in_changes_between_members_as_percent_of_their_mean_size": 13.7}}}, {"quantity": "shift from free ZrCl4's Zr bonded to 4 Cl, in eV", "methods_and_checks": ["Plane-wave PAW DFT in VASP 6.6.1, as the difference of total energies with and without a core hole, corrected on a surface for the hole's periodic images. Each functional takes the same structure, which r²SCAN+rVV10 in our DFT code relaxed, mostly from a learned potential's proposal. Each element's binding energies are tied to one measured line, so the functionals' agreement on their size shows little, and it's their changes between members that test them. The runs have a frozen core, and on our test molecules r²SCAN's 2p shifts of Al, Si, P and S were on average 6 to 7% larger than all-electron PySCF's, by up to 0.6 eV, and some metals' were off by as large a share or more. A small shift whose initial- and final-state parts nearly cancel can be off by a larger one. A member with unlike atoms of an element gives the sort that its note names. Unless the quantity names an element, that atom can be of another element from one member to the next, as the one that binds comes first. Outside metals each face has its own zero, its vacuum level, so a change of binding energy between faces includes that of their potentials, and spectra wouldn't show it as it stands. Members can differ in their site and coverage, and their own records have the known errors."], "members": [{"member": "bare Cu(111)", "note": "3d5/2 of Zr in ZrCl4, bonded to 4 Cl, and to 5 Cu of the surface; counted from free ZrCl4's Zr bonded to 4 Cl; its sort is unchecked against measurements", "r²SCAN": -3.91, "RPBE": -3.95, "PBEsol": -3.64}, {"member": "bare Co(0001)", "note": "3d5/2 of Zr in ZrCl4, bonded to 4 Cl, and to 3 Co of the surface; counted from free ZrCl4's Zr bonded to 4 Cl; its own record has a doubt; its sort is unchecked against measurements", "r²SCAN": -4.12, "RPBE": -4.1, "PBEsol": -3.78}, {"member": "bare Ru(0001)", "note": "3d5/2 of Zr in ZrCl4, bonded to 4 Cl, and to Ru of the surface; counted from free ZrCl4's Zr bonded to 4 Cl; its sort is unchecked against measurements", "r²SCAN": -4.18, "RPBE": -4.13, "PBEsol": -3.84}, {"member": "Ru(0001), with a quarter layer of O in hcp hollows (2×2)", "note": "3d5/2 of Zr in ZrCl4, bonded to 4 Cl, and to O and Ru of the surface; counted from free ZrCl4's Zr bonded to 4 Cl; its sort is unchecked against measurements", "r²SCAN": -3.2, "RPBE": -3.24, "PBEsol": -3.01}, {"member": "bare W(110)", "note": "3d5/2 of Zr in ZrCl4, bonded to 4 Cl, and to 4 W of the surface; counted from free ZrCl4's Zr bonded to 4 Cl; its own record has a doubt; its sort is unchecked against measurements", "r²SCAN": -4.77, "RPBE": -4.71, "PBEsol": -4.46}, {"member": "bare TiN(100)", "note": "3d5/2 of Zr in ZrCl4, bonded to 4 Cl, and to N of the surface; counted from free ZrCl4's Zr bonded to 4 Cl; its sort is unchecked against measurements", "r²SCAN": -6.17, "RPBE": -6.04, "PBEsol": -5.77}, {"member": "TiN(111), with a full layer of O in the places of the next N, and H on one O in three", "note": "3d5/2 of Zr in ZrCl4, bonded to 4 Cl, and to O of the surface; counted from free ZrCl4's Zr bonded to 4 Cl; its sort is unchecked against measurements", "r²SCAN": -4.23, "RPBE": -4.25, "PBEsol": -4.1}, {"member": "Si(100)-(2×1), with one H on each dimer atom", "note": "3d5/2 of Zr in ZrCl4, bonded to 4 Cl and H; counted from free ZrCl4's Zr bonded to 4 Cl; its own record has a doubt; its sort is unchecked against measurements. Its energy was slow to settle, probably as electrons drifted into a level that the hole pulls down, so every functional's value may include some or all of that transfer. Its values, but for PBEsol's, are from a second start, which stops sooner, with less transfer of electrons, and where a transfer is real the first may be the better.", "HSE06": -1.87, "PBEsol": -1.93}, {"member": "β-Si₃N₄(0001) with 6.0 NH₂ and 6.0 NH per nm²", "note": "3d5/2 of Zr in ZrCl4, bonded to 4 Cl, and to N of the surface; counted from free ZrCl4's Zr bonded to 4 Cl; its sort is unchecked against measurements", "r²SCAN": -3.9, "HSE06": -3.9, "PBEsol": -3.89}, {"member": "hydroxylated α-Al₂O₃(0001), with 15.3 bridging OH per nm²", "note": "3d5/2 of Zr in ZrCl4, bonded to 4 Cl, and to 3 O of the surface; counted from free ZrCl4's Zr bonded to 4 Cl; its sort is unchecked against measurements", "r²SCAN": -2.86, "HSE06": -2.86, "PBEsol": -2.9}, {"member": "hydroxylated monoclinic HfO₂(-111), with 2.3 terminal OH and 2.3 bridging OH per nm²", "note": "3d5/2 of Zr in ZrCl4, bonded to 4 Cl, and to 2 O of the surface; counted from free ZrCl4's Zr bonded to 4 Cl; its sort is unchecked against measurements", "r²SCAN": -1.97, "HSE06": -1.92, "PBEsol": -2.0}, {"member": "amorphous SiO₂ with 4.1 OH per nm²", "note": "3d5/2 of Zr in ZrCl4, bonded to 4 Cl, and to 2 O of the surface; counted from free ZrCl4's Zr bonded to 4 Cl; its sort is unchecked against measurements", "r²SCAN": -1.17, "HSE06": -1.16, "PBEsol": -1.25}, {"member": "α-cristobalite SiO₂(101) with 4.9 single silanols per nm²", "note": "3d5/2 of Zr in ZrCl4, bonded to 4 Cl, and to 2 O of the surface; counted from free ZrCl4's Zr bonded to 4 Cl; its own record has a doubt; its sort is unchecked against measurements", "r²SCAN": -1.2, "HSE06": -1.17, "PBEsol": -1.26}, {"member": "amorphous SiO₂ with 4.1 Si–CH₃ per nm²", "note": "3d5/2 of Zr in ZrCl4, bonded to 4 Cl, and to 2 O of the surface; counted from free ZrCl4's Zr bonded to 4 Cl; its sort is unchecked against measurements", "r²SCAN": -1.96, "HSE06": -1.94, "PBEsol": -2.02}, {"member": "α-cristobalite SiO₂(101) with 2.4 OSiMe₃ and 2.4 OH per nm²", "note": "3d5/2 of Zr in ZrCl4, bonded to 4 Cl, and to O of the surface; counted from free ZrCl4's Zr bonded to 4 Cl; its sort is unchecked against measurements", "r²SCAN": -1.48, "HSE06": -1.46, "PBEsol": -1.56}]}, {"quantity": "Cl 2p3/2 binding energy from the Fermi level, in eV", "methods_and_checks": ["Plane-wave PAW DFT in VASP 6.6.1, as the difference of total energies with and without a core hole, corrected on a surface for the hole's periodic images. Each functional takes the same structure, which r²SCAN+rVV10 in our DFT code relaxed, mostly from a learned potential's proposal. Each element's binding energies are tied to one measured line, so the functionals' agreement on their size shows little, and it's their changes between members that test them. The runs have a frozen core, and on our test molecules r²SCAN's 2p shifts of Al, Si, P and S were on average 6 to 7% larger than all-electron PySCF's, by up to 0.6 eV, and some metals' were off by as large a share or more. A small shift whose initial- and final-state parts nearly cancel can be off by a larger one. A member with unlike atoms of an element gives the sort that its note names. Unless the quantity names an element, that atom can be of another element from one member to the next, as the one that binds comes first. Outside metals each face has its own zero, its vacuum level, so a change of binding energy between faces includes that of their potentials, and spectra wouldn't show it as it stands. Members can differ in their site and coverage, and their own records have the known errors."], "members": [{"member": "bare Cu(111)", "note": "2p3/2 of Cl in ZrCl4, bonded to Zr, and to Cu of the surface; its sort is unchecked against measurements", "r²SCAN": 198.44, "RPBE": 198.46, "PBEsol": 198.46}, {"member": "bare Co(0001)", "note": "2p3/2 of Cl in ZrCl4, bonded to Zr, and to 2 Co of the surface; its sort is unchecked against measurements", "r²SCAN": 198.96, "RPBE": 198.94, "PBEsol": 198.95}, {"member": "bare Ru(0001)", "note": "2p3/2 of Cl in ZrCl4, bonded to Zr, and to 2 Ru of the surface; its sort is unchecked against measurements", "r²SCAN": 199.03, "RPBE": 199.04, "PBEsol": 199.08}, {"member": "Ru(0001), with a quarter layer of O in hcp hollows (2×2)", "note": "2p3/2 of Cl in ZrCl4, bonded to Zr, and to 2 Ru of the surface; its sort is unchecked against measurements", "r²SCAN": 198.83, "RPBE": 198.84, "PBEsol": 198.87}, {"member": "bare W(110)", "note": "2p3/2 of Cl in ZrCl4, bonded to Zr, and to 3 W of the surface; its own record has a doubt; its sort is unchecked against measurements", "r²SCAN": 199.67, "RPBE": 199.68, "PBEsol": 199.72}, {"member": "bare TiN(100)", "note": "2p3/2 of Cl in ZrCl4, bonded to Zr, and to Ti of the surface; its sort is unchecked against measurements", "r²SCAN": 199.47, "RPBE": 199.39, "PBEsol": 199.38}, {"member": "TiN(111), with a full layer of O in the places of the next N, and H on one O in three", "note": "2p3/2 of Cl in ZrCl4, bonded to Zr; its sort is unchecked against measurements", "r²SCAN": 198.54, "RPBE": 198.53, "PBEsol": 198.54}], "agreement": {"margin": 0.1, "all methods": {"on_each_member's_sign": {"agree": 7, "disagree": 0}, "on_each_pair's_order": {"agree": 18, "disagree": 0, "too_close_to_tell": 3}}, "RPBE against r²SCAN": {"on_each_member's_sign": {"agree": 7, "disagree": 0}, "on_each_pair's_order": {"agree": 18, "disagree": 0, "too_close_to_tell": 3}, "mean_difference": -0.00857, "mean_absolute_difference_as_percent_of_the_mean_size": 0.0, "mean_absolute_difference_in_changes_between_members_as_percent_of_their_mean_size": 6.6}, "PBEsol against r²SCAN": {"on_each_member's_sign": {"agree": 7, "disagree": 0}, "on_each_pair's_order": {"agree": 18, "disagree": 0, "too_close_to_tell": 3}, "mean_difference": 0.00857, "mean_absolute_difference_as_percent_of_the_mean_size": 0.0, "mean_absolute_difference_in_changes_between_members_as_percent_of_their_mean_size": 10.1}}}, {"quantity": "shift from free ZrCl4's Cl bonded to Zr, in eV", "methods_and_checks": ["Plane-wave PAW DFT in VASP 6.6.1, as the difference of total energies with and without a core hole, corrected on a surface for the hole's periodic images. Each functional takes the same structure, which r²SCAN+rVV10 in our DFT code relaxed, mostly from a learned potential's proposal. Each element's binding energies are tied to one measured line, so the functionals' agreement on their size shows little, and it's their changes between members that test them. The runs have a frozen core, and on our test molecules r²SCAN's 2p shifts of Al, Si, P and S were on average 6 to 7% larger than all-electron PySCF's, by up to 0.6 eV, and some metals' were off by as large a share or more. A small shift whose initial- and final-state parts nearly cancel can be off by a larger one. A member with unlike atoms of an element gives the sort that its note names. Unless the quantity names an element, that atom can be of another element from one member to the next, as the one that binds comes first. Outside metals each face has its own zero, its vacuum level, so a change of binding energy between faces includes that of their potentials, and spectra wouldn't show it as it stands. Members can differ in their site and coverage, and their own records have the known errors."], "members": [{"member": "bare Cu(111)", "note": "2p3/2 of Cl in ZrCl4, bonded to Zr, and to Cu of the surface; counted from free ZrCl4's Cl bonded to Zr; its sort is unchecked against measurements", "r²SCAN": -2.71, "RPBE": -2.83, "PBEsol": -2.63}, {"member": "bare Co(0001)", "note": "2p3/2 of Cl in ZrCl4, bonded to Zr, and to 2 Co of the surface; counted from free ZrCl4's Cl bonded to Zr; its sort is unchecked against measurements", "r²SCAN": -2.03, "RPBE": -2.18, "PBEsol": -1.96}, {"member": "bare Ru(0001)", "note": "2p3/2 of Cl in ZrCl4, bonded to Zr, and to 2 Ru of the surface; counted from free ZrCl4's Cl bonded to Zr; its sort is unchecked against measurements", "r²SCAN": -1.92, "RPBE": -1.99, "PBEsol": -1.76}, {"member": "Ru(0001), with a quarter layer of O in hcp hollows (2×2)", "note": "2p3/2 of Cl in ZrCl4, bonded to Zr, and to 2 Ru of the surface; counted from free ZrCl4's Cl bonded to Zr; its sort is unchecked against measurements", "r²SCAN": -1.96, "RPBE": -2.04, "PBEsol": -1.84}, {"member": "bare W(110)", "note": "2p3/2 of Cl in ZrCl4, bonded to Zr, and to 3 W of the surface; counted from free ZrCl4's Cl bonded to Zr; its own record has a doubt; its sort is unchecked against measurements", "r²SCAN": -1.41, "RPBE": -1.53, "PBEsol": -1.38}, {"member": "bare TiN(100)", "note": "2p3/2 of Cl in ZrCl4, bonded to Zr, and to Ti of the surface; counted from free ZrCl4's Cl bonded to Zr; its sort is unchecked against measurements", "r²SCAN": -3.82, "RPBE": -3.88, "PBEsol": -3.72}, {"member": "TiN(111), with a full layer of O in the places of the next N, and H on one O in three", "note": "2p3/2 of Cl in ZrCl4, bonded to Zr; counted from free ZrCl4's Cl bonded to Zr; its sort is unchecked against measurements", "r²SCAN": -3.98, "RPBE": -4.01, "PBEsol": -3.91}, {"member": "Si(100)-(2×1), with one H on each dimer atom", "note": "2p3/2 of Cl in ZrCl4, bonded to Zr; counted from free ZrCl4's Cl bonded to Zr; its sort is unchecked against measurements", "r²SCAN": -1.75, "HSE06": -1.76, "PBEsol": -1.79}, {"member": "β-Si₃N₄(0001) with 6.0 NH₂ and 6.0 NH per nm²", "note": "2p3/2 of Cl in ZrCl4, bonded to Zr; counted from free ZrCl4's Cl bonded to Zr; its sort is unchecked against measurements", "r²SCAN": -3.95, "HSE06": -3.97, "PBEsol": -3.91}, {"member": "hydroxylated α-Al₂O₃(0001), with 15.3 bridging OH per nm²", "note": "2p3/2 of Cl in ZrCl4, bonded to Zr; counted from free ZrCl4's Cl bonded to Zr; its sort is unchecked against measurements", "r²SCAN": -3.91, "HSE06": -3.96, "PBEsol": -3.84}, {"member": "hydroxylated monoclinic HfO₂(-111), with 2.3 terminal OH and 2.3 bridging OH per nm²", "note": "2p3/2 of Cl in ZrCl4, bonded to Zr, and to 2 Hf of the surface; counted from free ZrCl4's Cl bonded to Zr; its sort is unchecked against measurements", "r²SCAN": -2.46, "HSE06": -2.48, "PBEsol": -2.44}, {"member": "amorphous SiO₂ with 4.1 OH per nm²", "note": "2p3/2 of Cl in ZrCl4, bonded to Zr; counted from free ZrCl4's Cl bonded to Zr; its sort is unchecked against measurements", "r²SCAN": -1.91, "HSE06": -1.93, "PBEsol": -1.92}, {"member": "α-cristobalite SiO₂(101) with 4.9 single silanols per nm²", "note": "2p3/2 of Cl in ZrCl4, bonded to Zr; counted from free ZrCl4's Cl bonded to Zr; its own record has a doubt; its sort is unchecked against measurements", "r²SCAN": -1.95, "HSE06": -1.96, "PBEsol": -1.94}, {"member": "amorphous SiO₂ with 4.1 Si–CH₃ per nm²", "note": "2p3/2 of Cl in ZrCl4, bonded to Zr; the mean of 2 at -2.81 and 2 at -2.34 in r²SCAN; counted from free ZrCl4's Cl bonded to Zr; its sort is unchecked against measurements", "r²SCAN": -2.58, "HSE06": -2.6, "PBEsol": -2.58}, {"member": "α-cristobalite SiO₂(101) with 2.4 OSiMe₃ and 2.4 OH per nm²", "note": "2p3/2 of Cl in ZrCl4, bonded to Zr; counted from free ZrCl4's Cl bonded to Zr; its sort is unchecked against measurements", "r²SCAN": -1.96, "HSE06": -1.98, "PBEsol": -1.99}], "agreement": {"margin": 0.1, "all methods": {"on_each_member's_sign": {"agree": 15, "disagree": 0}, "on_each_pair's_order": {"agree": 84, "disagree": 0, "too_close_to_tell": 21}}, "PBEsol against r²SCAN": {"on_each_member's_sign": {"agree": 15, "disagree": 0}, "on_each_pair's_order": {"agree": 84, "disagree": 0, "too_close_to_tell": 21}, "mean_difference": 0.046, "mean_absolute_difference_as_percent_of_the_mean_size": 2.2, "mean_absolute_difference_in_changes_between_members_as_percent_of_their_mean_size": 6.6}, "HSE06 against r²SCAN": {"on_each_member's_sign": {"agree": 8, "disagree": 0}, "on_each_pair's_order": {"agree": 24, "disagree": 0, "too_close_to_tell": 4}, "mean_difference": -0.0212, "mean_absolute_difference_as_percent_of_the_mean_size": 0.8, "mean_absolute_difference_in_changes_between_members_as_percent_of_their_mean_size": 1.2}, "RPBE against r²SCAN": {"on_each_member's_sign": {"agree": 7, "disagree": 0}, "on_each_pair's_order": {"agree": 19, "disagree": 0, "too_close_to_tell": 2}, "mean_difference": -0.09, "mean_absolute_difference_as_percent_of_the_mean_size": 3.5, "mean_absolute_difference_in_changes_between_members_as_percent_of_their_mean_size": 4.3}}}, {"quantity": "shift from the substrate's own line, of a surface atom that the species has changed, in eV", "methods_and_checks": ["Plane-wave PAW DFT in VASP 6.6.1, as the difference of total energies with and without a core hole, corrected on a surface for the hole's periodic images. Each functional takes the same structure, which r²SCAN+rVV10 in our DFT code relaxed, mostly from a learned potential's proposal. Each element's binding energies are tied to one measured line, so the functionals' agreement on their size shows little, and it's their changes between members that test them. The runs have a frozen core, and on our test molecules r²SCAN's 2p shifts of Al, Si, P and S were on average 6 to 7% larger than all-electron PySCF's, by up to 0.6 eV, and some metals' were off by as large a share or more. A small shift whose initial- and final-state parts nearly cancel can be off by a larger one. A member with unlike atoms of an element gives the sort that its note names. Unless the quantity names an element, that atom can be of another element from one member to the next, as the one that binds comes first. Outside metals each face has its own zero, its vacuum level, so a change of binding energy between faces includes that of their potentials, and spectra wouldn't show it as it stands. Members can differ in their site and coverage, and their own records have the known errors."], "members": [{"member": "bare Cu(111)", "note": "2p3/2 of surface Cu bonded to 9 Cu, and to Zr of the species; its sort is unchecked against measurements", "r²SCAN": 0.55, "RPBE": 0.52, "PBEsol": 0.51}, {"member": "bare Co(0001)", "note": "2p3/2 of surface Co bonded to 9 Co, and to Zr of the species; its own record has a doubt; its sort is unchecked against measurements", "r²SCAN": 0.1, "RPBE": 0.1, "PBEsol": 0.07}, {"member": "bare Ru(0001)", "note": "3d5/2 of surface Ru bonded to 9 Ru, and to Zr of the species; its sort is unchecked against measurements", "r²SCAN": -0.49, "RPBE": -0.46, "PBEsol": -0.48}, {"member": "Ru(0001), with a quarter layer of O in hcp hollows (2×2)", "note": "3d5/2 of surface Ru bonded to 9 Ru, and to Cl of the species; its sort is unchecked against measurements", "r²SCAN": -0.31, "RPBE": -0.28, "PBEsol": -0.25}, {"member": "bare W(110)", "note": "4f7/2 of surface W bonded to 10 W, and to Cl and Zr of the species; its own record has a doubt; its sort is unchecked against measurements", "r²SCAN": -0.15, "RPBE": -0.13, "PBEsol": -0.12}, {"member": "bare TiN(100)", "note": "2p3/2 of surface Ti bonded to 5 N, and to Cl of the species; its sort is unchecked against measurements", "r²SCAN": 0.09, "RPBE": 0.07, "PBEsol": 0.07}, {"member": "β-Si₃N₄(0001) with 6.0 NH₂ and 6.0 NH per nm²", "note": "1s of surface N bonded to H and Si, and to Zr of the species; its sort is unchecked against measurements", "r²SCAN": 0.14, "HSE06": 0.15, "PBEsol": 0.12}, {"member": "hydroxylated α-Al₂O₃(0001), with 15.3 bridging OH per nm²", "note": "1s of surface O bonded to H and 2 Al, and to Zr of the species; its sort is unchecked against measurements", "r²SCAN": 1.84, "HSE06": 1.88, "PBEsol": 1.71}, {"member": "hydroxylated monoclinic HfO₂(-111), with 2.3 terminal OH and 2.3 bridging OH per nm²", "note": "4f7/2 of surface Hf bonded to 6 O, and to Cl of the species; its sort is unchecked against measurements", "r²SCAN": 0.19, "HSE06": 0.21, "PBEsol": 0.18}, {"member": "amorphous SiO₂ with 4.1 OH per nm²", "note": "1s of surface O bonded to H and Si, and to Zr of the species; its sort is unchecked against measurements", "r²SCAN": 0.75, "HSE06": 0.81, "PBEsol": 0.67}, {"member": "α-cristobalite SiO₂(101) with 4.9 single silanols per nm²", "note": "1s of surface O bonded to H and Si, and to Zr of the species; the mean of 1 at 0.94 and 1 at 1.23 in r²SCAN; its own record has a doubt; its sort is unchecked against measurements", "r²SCAN": 1.08, "HSE06": 1.11, "PBEsol": 0.98}, {"member": "amorphous SiO₂ with 4.1 Si–CH₃ per nm²", "note": "1s of surface O bonded to 2 Si, and to Zr of the species; its sort is unchecked against measurements", "r²SCAN": 0.43, "HSE06": 0.49, "PBEsol": 0.42}, {"member": "α-cristobalite SiO₂(101) with 2.4 OSiMe₃ and 2.4 OH per nm²", "note": "1s of surface O bonded to H and Si, and to Zr of the species; its sort is unchecked against measurements", "r²SCAN": 1.57, "HSE06": 1.61, "PBEsol": 1.44}], "agreement": {"margin": 0.1, "all methods": {"on_each_member's_sign": {"agree": 11, "disagree": 0, "too_close_to_tell": 2}, "on_each_pair's_order": {"agree": 71, "disagree": 0, "too_close_to_tell": 7}}, "PBEsol against r²SCAN": {"on_each_member's_sign": {"agree": 11, "disagree": 0, "too_close_to_tell": 2}, "on_each_pair's_order": {"agree": 71, "disagree": 0, "too_close_to_tell": 7}, "mean_difference": -0.0362, "mean_absolute_difference_as_percent_of_the_mean_size": 8.7, "mean_absolute_difference_in_changes_between_members_as_percent_of_their_mean_size": 8.5}, "HSE06 against r²SCAN": {"on_each_member's_sign": {"agree": 7, "disagree": 0}, "on_each_pair's_order": {"agree": 20, "disagree": 0, "too_close_to_tell": 1}, "mean_difference": 0.0371, "mean_absolute_difference_as_percent_of_the_mean_size": 4.3, "mean_absolute_difference_in_changes_between_members_as_percent_of_their_mean_size": 2.8}, "RPBE against r²SCAN": {"on_each_member's_sign": {"agree": 4, "disagree": 0, "too_close_to_tell": 2}, "on_each_pair's_order": {"agree": 14, "disagree": 0, "too_close_to_tell": 1}, "mean_difference": 0.005, "mean_absolute_difference_as_percent_of_the_mean_size": 7.7, "mean_absolute_difference_in_changes_between_members_as_percent_of_their_mean_size": 7.0}}}, {"quantity": "Zr 3d5/2 binding energy from the clean face's vacuum level, in eV", "methods_and_checks": ["Plane-wave PAW DFT in VASP 6.6.1, as the difference of total energies with and without a core hole, corrected on a surface for the hole's periodic images. Each functional takes the same structure, which r²SCAN+rVV10 in our DFT code relaxed, mostly from a learned potential's proposal. Each element's binding energies are tied to one measured line, so the functionals' agreement on their size shows little, and it's their changes between members that test them. The runs have a frozen core, and on our test molecules r²SCAN's 2p shifts of Al, Si, P and S were on average 6 to 7% larger than all-electron PySCF's, by up to 0.6 eV, and some metals' were off by as large a share or more. A small shift whose initial- and final-state parts nearly cancel can be off by a larger one. A member with unlike atoms of an element gives the sort that its note names. Unless the quantity names an element, that atom can be of another element from one member to the next, as the one that binds comes first. Outside metals each face has its own zero, its vacuum level, so a change of binding energy between faces includes that of their potentials, and spectra wouldn't show it as it stands. Members can differ in their site and coverage, and their own records have the known errors."], "members": [{"member": "Si(100)-(2×1), with one H on each dimer atom", "note": "3d5/2 of Zr in ZrCl4, bonded to 4 Cl and H; its own record has a doubt; its sort is unchecked against measurements. Its energy was slow to settle, probably as electrons drifted into a level that the hole pulls down, so every functional's value may include some or all of that transfer. Its values, but for PBEsol's, are from a second start, which stops sooner, with less transfer of electrons, and where a transfer is real the first may be the better.", "HSE06": 187.48, "PBEsol": 187.02}, {"member": "β-Si₃N₄(0001) with 6.0 NH₂ and 6.0 NH per nm²", "note": "3d5/2 of Zr in ZrCl4, bonded to 4 Cl, and to N of the surface; its sort is unchecked against measurements", "r²SCAN": 185.45, "HSE06": 185.45, "PBEsol": 185.06}, {"member": "hydroxylated α-Al₂O₃(0001), with 15.3 bridging OH per nm²", "note": "3d5/2 of Zr in ZrCl4, bonded to 4 Cl, and to 3 O of the surface; its sort is unchecked against measurements", "r²SCAN": 186.49, "HSE06": 186.49, "PBEsol": 186.06}, {"member": "hydroxylated monoclinic HfO₂(-111), with 2.3 terminal OH and 2.3 bridging OH per nm²", "note": "3d5/2 of Zr in ZrCl4, bonded to 4 Cl, and to 2 O of the surface; its sort is unchecked against measurements", "r²SCAN": 187.38, "HSE06": 187.43, "PBEsol": 186.96}, {"member": "amorphous SiO₂ with 4.1 OH per nm²", "note": "3d5/2 of Zr in ZrCl4, bonded to 4 Cl, and to 2 O of the surface; its sort is unchecked against measurements", "r²SCAN": 188.18, "HSE06": 188.2, "PBEsol": 187.71}, {"member": "α-cristobalite SiO₂(101) with 4.9 single silanols per nm²", "note": "3d5/2 of Zr in ZrCl4, bonded to 4 Cl, and to 2 O of the surface; its own record has a doubt; its sort is unchecked against measurements", "r²SCAN": 188.15, "HSE06": 188.18, "PBEsol": 187.7}, {"member": "amorphous SiO₂ with 4.1 Si–CH₃ per nm²", "note": "3d5/2 of Zr in ZrCl4, bonded to 4 Cl, and to 2 O of the surface; its sort is unchecked against measurements", "r²SCAN": 187.39, "HSE06": 187.41, "PBEsol": 186.94}, {"member": "α-cristobalite SiO₂(101) with 2.4 OSiMe₃ and 2.4 OH per nm²", "note": "3d5/2 of Zr in ZrCl4, bonded to 4 Cl, and to O of the surface; its sort is unchecked against measurements", "r²SCAN": 187.87, "HSE06": 187.89, "PBEsol": 187.39}]}, {"quantity": "Cl 2p3/2 binding energy from the clean face's vacuum level, in eV", "methods_and_checks": ["Plane-wave PAW DFT in VASP 6.6.1, as the difference of total energies with and without a core hole, corrected on a surface for the hole's periodic images. Each functional takes the same structure, which r²SCAN+rVV10 in our DFT code relaxed, mostly from a learned potential's proposal. Each element's binding energies are tied to one measured line, so the functionals' agreement on their size shows little, and it's their changes between members that test them. The runs have a frozen core, and on our test molecules r²SCAN's 2p shifts of Al, Si, P and S were on average 6 to 7% larger than all-electron PySCF's, by up to 0.6 eV, and some metals' were off by as large a share or more. A small shift whose initial- and final-state parts nearly cancel can be off by a larger one. A member with unlike atoms of an element gives the sort that its note names. Unless the quantity names an element, that atom can be of another element from one member to the next, as the one that binds comes first. Outside metals each face has its own zero, its vacuum level, so a change of binding energy between faces includes that of their potentials, and spectra wouldn't show it as it stands. Members can differ in their site and coverage, and their own records have the known errors."], "members": [{"member": "Si(100)-(2×1), with one H on each dimer atom", "note": "2p3/2 of Cl in ZrCl4, bonded to Zr; its sort is unchecked against measurements", "r²SCAN": 204.25, "HSE06": 204.26, "PBEsol": 204.22}, {"member": "β-Si₃N₄(0001) with 6.0 NH₂ and 6.0 NH per nm²", "note": "2p3/2 of Cl in ZrCl4, bonded to Zr; its sort is unchecked against measurements", "r²SCAN": 202.05, "HSE06": 202.05, "PBEsol": 202.1}, {"member": "hydroxylated α-Al₂O₃(0001), with 15.3 bridging OH per nm²", "note": "2p3/2 of Cl in ZrCl4, bonded to Zr; its sort is unchecked against measurements", "r²SCAN": 202.09, "HSE06": 202.07, "PBEsol": 202.16}, {"member": "hydroxylated monoclinic HfO₂(-111), with 2.3 terminal OH and 2.3 bridging OH per nm²", "note": "2p3/2 of Cl in ZrCl4, bonded to Zr, and to 2 Hf of the surface; its sort is unchecked against measurements", "r²SCAN": 203.54, "HSE06": 203.55, "PBEsol": 203.57}, {"member": "amorphous SiO₂ with 4.1 OH per nm²", "note": "2p3/2 of Cl in ZrCl4, bonded to Zr; its sort is unchecked against measurements", "r²SCAN": 204.09, "HSE06": 204.1, "PBEsol": 204.09}, {"member": "α-cristobalite SiO₂(101) with 4.9 single silanols per nm²", "note": "2p3/2 of Cl in ZrCl4, bonded to Zr; its own record has a doubt; its sort is unchecked against measurements", "r²SCAN": 204.05, "HSE06": 204.06, "PBEsol": 204.07}, {"member": "amorphous SiO₂ with 4.1 Si–CH₃ per nm²", "note": "2p3/2 of Cl in ZrCl4, bonded to Zr; the mean of 2 at 203.19 and 2 at 203.66 in r²SCAN; its sort is unchecked against measurements", "r²SCAN": 203.42, "HSE06": 203.43, "PBEsol": 203.43}, {"member": "α-cristobalite SiO₂(101) with 2.4 OSiMe₃ and 2.4 OH per nm²", "note": "2p3/2 of Cl in ZrCl4, bonded to Zr; its sort is unchecked against measurements", "r²SCAN": 204.04, "HSE06": 204.04, "PBEsol": 204.02}], "agreement": {"margin": 0.1, "all methods": {"on_each_member's_sign": {"agree": 8, "disagree": 0}, "on_each_pair's_order": {"agree": 24, "disagree": 0, "too_close_to_tell": 4}}, "HSE06 against r²SCAN": {"on_each_member's_sign": {"agree": 8, "disagree": 0}, "on_each_pair's_order": {"agree": 24, "disagree": 0, "too_close_to_tell": 4}, "mean_difference": 0.00375, "mean_absolute_difference_as_percent_of_the_mean_size": 0.0, "mean_absolute_difference_in_changes_between_members_as_percent_of_their_mean_size": 1.0}, "PBEsol against r²SCAN": {"on_each_member's_sign": {"agree": 8, "disagree": 0}, "on_each_pair's_order": {"agree": 24, "disagree": 0, "too_close_to_tell": 4}, "mean_difference": 0.0162, "mean_absolute_difference_as_percent_of_the_mean_size": 0.0, "mean_absolute_difference_in_changes_between_members_as_percent_of_their_mean_size": 4.1}}}]}